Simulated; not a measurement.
{"formula": "NaMgHgSb", "space_group": "F-43m", "property": "refractive index and optical absorption", "method": {"name": "r²SCAN by independent particles, moved to HSE06's gap, without excitons, local fields, phonons or spin–orbit coupling", "program": "dft", "known_error": "In our tests on 54 crystals with direct gaps over 1.2 eV, it missed the refractive index measured below the gap by 3% on average, while Abbe numbers were about a quarter too high, and absorption near the edge was often only half the measured."}, "notes": ["Coordinates of k are in the reciprocal axes of the conventional cell.", "The remaining notes are on the crystal's structure and ground state.", "With spin–orbit coupling a gap in r²SCAN is usually too narrow, so it needn't be nearer the real one than the gap without."], "caution": "Some of these results are doubtful; see the notes after them.", "structure": {"cell": {"a": 7.268}, "sites": [["Na", "4a", 0, 0, 0], ["Mg", "4b", 0.5, 0.5, 0.5], ["Hg", "4c", 0.25, 0.25, 0.25], ["Sb", "4d", 0.75, 0.75, 0.75]], "relaxed_in": "r²SCAN", "starting_structure": "a calculated one from the Alexandria database"}, "values": {"refractive_index_at_long_wavelengths": 6.13, "electronic_permittivity": 37.6, "refractive_index_at_589_nm": 2.73, "abbe_number": null, "onset_of_direct_absorption_at_1_per_μm_eV": 0.77, "onset_above_band_gap_eV": 0.24, "onset_of_direct_absorption_at_10_per_μm_eV": 0.78, "direct_absorption_at_589_nm_per_μm": 110, "efficiency_of_an_ideal_solar_cell_0.5_μm_thick_by_direct_absorption_percent": 13.4}, "ground_state": {"method": "r²SCAN", "program": "dft", "energy_above_hull_meV_per_atom": 127, "magnetic_order": "none"}, "notes_on_the_results": {"notes": ["The least direct gap is 0.77 eV, as in HSE06. The band gap in HSE06 is 0.52 eV, and without phonons nothing is absorbed between the two.", "The transition across r²SCAN's least direct gap, at a point near k = (0.43, 0.43, 0.22), is allowed: its Kane energy 2|p|²/m is 2.56 eV, as a mean over polarisations.", "Up to 8 eV, the mean ε₂, smoothed by 0.1 eV, has peaks of 59 at 1.7 eV and 5.3 at 5.1 eV.", "Light of 589 nm lies above the direct gap, so the index there is the real part of a complex one, which we haven't tested and which can change fast with the wavelength. The index doesn't rise from 656 nm to 486, where it is 3.97 and 2.02, so it has no Abbe number.", "Sunlight (AM1.5G) offers 66.2 mA/cm² above the band gap of 0.52 eV, of which a film 500 nm thick on a mirror, with no reflection at its front, absorbs 56.6 by direct transitions. With only the radiative loss of a perfect absorber with that gap, a film's efficiency would be 13.4%.", "Spin–orbit coupling, which is left out, narrows the least direct gap by 0.24 eV, and may move the onsets by as much. A solar cell's efficiency could be far from this one.", "The onsets share the error of HSE06's gap. In our tests on 27 semiconductors to which it gave under 1 eV, HSE06 missed the measured gap by 0.2 eV on average.", "The remaining notes are on the crystal's structure and ground state.", "Without spin–orbit coupling, a narrow gap in r²SCAN of a compound of Sb, Te, Hg or Tl can be too wide as well as too narrow."]}, "run_times": {"this_property": ["HSE06 single point with band energies (4 atoms, 6×6×6 k-mesh, bands at 6 k-points): 14 s on 16 vCPUs (Intel Xeon).", "r²SCAN single point with independent-particle optics (4 atoms, 7×7×7 k-mesh, 46 bands, k·p interpolation between the k-points): 20 s on 4 vCPUs (Intel Xeon).", "r²SCAN single point with independent-particle optics (4 atoms, 7×7×7 k-mesh, 1 k-point for the optics, 7 empty bands): 11 s on 4 vCPUs (Intel Xeon).", "Together these used 5.8 vCPU-minutes."]}}